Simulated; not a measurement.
{"formula": "Tl2MgRh3F12", "space_group": "R-3m", "property": "a calculation that gave no result", "of": {"calculation": "magnetocrystalline anisotropy", "settings": {"functional": "r2SCAN", "self-consistent": false}}, "method": {"name": "magnetocrystalline anisotropy, for the crystal as relaxed in r²SCAN", "program": "dft"}, "notes": ["The remaining notes are on the crystal's structure and ground state.", "Without a U, r²SCAN can turn an insulating oxide or halide with moments into a metal.", "r²SCAN can give a metal moments that are too large, or that the real one lacks, and can choose the wrong order."], "caution": "The crystal's structure or ground state is in some doubt; see the notes after the results.", "structure": {"cell": {"a": 7.424, "c": 17.914}, "sites": [["Tl", "6c", 0, 0, 0.3391], ["Mg", "3a", 0, 0, 0], ["Rh", "9d", 0.5, 0, 0.5], ["F", "18h", 0.1286, 0.8714, 0.9406], ["F", "18h", 0.1296, 0.8704, 0.1991]], "relaxed_in": "r²SCAN", "starting_structure": "a calculated one from the Alexandria database"}, "ground_state": {"method": "r²SCAN", "program": "dft", "energy_above_hull_meV_per_atom": 51, "magnetic_order": "ferromagnetic", "kind_of_order_is_decided_in_this_method": false}, "notes_on_the_results": {"notes": ["The anisotropy is not settled, since the spins' response to spin–orbit coupling could not be solved.", "The remaining notes are on the crystal's structure and ground state.", "The magnetic order is undecided, since the lowest states are too close to rank with confidence.", "The ground state's Fermi level lies about 0.1 eV above a gap of about 0.9 eV, with 1 electron between them for every 18 atoms."]}, "run_times": {"this_calculation": ["r²SCAN single point with force-theorem magnetic anisotropy, stopped by an error (18 atoms, 5×5×5 k-mesh, spin-polarised): 45 s on 16 vCPUs (Intel Xeon)."]}}